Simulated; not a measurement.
{"formula": "NbON", "space_group": "Fdd2", "property": "electric field gradients and quadrupole couplings", "method": {"name": "r²SCAN", "program": "dft", "known_error": "In our tests on 74 crystals, 83 quadrupole couplings of various elements lay typically 10% from the measured ones, and within 25% four times in five, though small ones can be far off."}, "notes": ["The gradients are for atoms at rest. Vzz is the tensor's principal value of largest size. A coupling is the size of eQVzz/h, for the isotope's tabulated quadrupole moment Q (Stone, IAEA, INDC(NDS)-0833, 2021).", "The remaining notes are on the crystal's structure and ground state.", "The gap in r²SCAN is typically 20 to 30% too narrow, by our tests."], "values": {"sites": {"Nb": {"Vzz_1e21_V_per_m2": -7.2, "asymmetry": 0.46, "Vzz_axis": "towards a neighbouring N", "isotope": "93Nb", "quadrupole_coupling_size_MHz": 55.7, "highest_NQR_line_MHz": 9.12}, "O": {"Vzz_1e21_V_per_m2": -3.34, "asymmetry": 0.67, "isotope": "17O", "quadrupole_coupling_size_MHz": 2.07, "highest_NQR_line_MHz": 0.578}, "N": {"Vzz_1e21_V_per_m2": 1.43, "asymmetry": 0.68, "isotope": "14N", "quadrupole_coupling_size_MHz": 0.707, "highest_NQR_line_MHz": 0.65}}}, "structure": {"cell": {"a": 8.153, "b": 10.002, "c": 6.361}, "sites": [["Nb", "16b", 0.0502, 0.2265, 0], ["O", "16b", 0.0911, 0.1492, 0.2861], ["N", "16b", 0.0293, 0.1251, 0.7184]], "relaxed_in": "r²SCAN", "starting_structure": "a calculated one from the Alexandria database"}, "ground_state": {"method": "r²SCAN", "program": "dft", "energy_above_hull_meV_per_atom": 71, "magnetic_order": "none"}, "notes_on_the_results": {"notes": ["By Löwdin's projections, Nb's d orbitals hold 3.18 electrons, and dxy + dx²−y² − (dxz + dyz)/2 − dz² is −0.11, with z along the axis of Vzz. These counts move charge from anions to cations, so they compare only between sites with like neighbours, and to about 0.03 electron. A positive imbalance makes Vzz more positive, but uneven p orbitals, which aren't counted, often outweigh it.", "The remaining notes are on the crystal's structure and ground state.", "The crystal lies 71 meV per atom above another structure of this formula, a measured one (COD 1525453) in space group P2_1/c."]}, "run_times": {"this_property": ["r²SCAN single point with electric field gradients (12 atoms, 7×7×7 k-mesh): 30 s on 4 vCPUs (Intel Xeon).", "r²SCAN single point (12 atoms, 7×7×7 k-mesh): 40 s on 4 vCPUs (Intel Xeon).", "Together these used 4.7 vCPU-minutes."]}}